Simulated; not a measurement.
{"formula": "ZnZrCl6", "space_group": "P-31c", "property": "spin–orbit splittings at the band edges", "method": {"name": "r²SCAN with spin–orbit coupling", "program": "dft", "known_error": "In our tests on 11 semiconductors with no atom heavier than tellurium, r²SCAN's split-off energies were typically 5% under the measured ones (in Carrier and Wei, arXiv:cond-mat/0403409), while its gaps are usually too narrow, and its spin splittings have had only one test against measurement (Sakano et al., arXiv:1205.3005)."}, "notes": ["The bands, and so the gap, were made self-consistent with spin–orbit coupling, with no atom moved.", "The crystal has an inversion, which with time reversal keeps every level twofold, so no band's spins are split.", "Coordinates of k are in the reciprocal axes of the conventional cell.", "The remaining notes are on the crystal's structure and ground state.", "The gap of a halide in r²SCAN+rVV10 is typically 25 to 35% too narrow, by our tests."], "structure": {"cell": {"a": 6.249, "c": 11.737}, "sites": [["Zn", "2a", 0, 0, 0.25], ["Zr", "2c", "1/3", "2/3", 0.25], ["Cl", "12i", 0.019, 0.3312, 0.1297]], "relaxed_in": "r²SCAN+rVV10", "starting_structure": "a calculated one, made by putting other elements into a structure from the Materials Project or the Crystallography Open Database and relaxing it with the learned potential PET-OMat"}, "values": {"r²SCAN_gap_without_the_coupling_eV": 3.69, "r²SCAN_gap_with_the_coupling_eV": 3.68, "valence_top_at": "near k = (0.67, −0.33, 0.17)", "conduction_bottom_at": "Γ", "valence_spin_splitting_meV": 0, "valence_spin_splitting_coefficient_α_eV_Å": 0, "conduction_spin_splitting_meV": 0, "conduction_spin_splitting_coefficient_α_eV_Å": 0}, "ground_state": {"method": "r²SCAN+rVV10", "program": "dft", "energy_above_hull_meV_per_atom": 8, "magnetic_order": "none"}, "notes_on_the_results": {"notes": ["Without the coupling, neither edge is a threefold level that lies clear of the other bands, so no split-off energy is given."]}, "run_times": {"this_property": ["r²SCAN single point, 2 runs (16 atoms): 9 s (32 k-points) and 28 s (144 k-points) on 4 vCPUs (Intel Xeon).", "r²SCAN single point with band energies (16 atoms, 32 k-points, bands at 39 k-points): 4 s on 16 vCPUs (AMD EPYC).", "r²SCAN single point with band energies (16 atoms, 32 k-points, bands at 23 k-points): 25 s on 4 vCPUs (Intel Xeon).", "r²SCAN+SOC single point with band energies (16 atoms, 32 k-points, with a search for the band edges over many further k-points): 16 s on 16 vCPUs (Intel Xeon).", "Together these used 9.5 vCPU-minutes."]}}